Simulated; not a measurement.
{"series": "Core levels after adsorption of the hydrides of group 15 on bare Si₀.₅Ge₀.₅(100), with buckled dimers (p(2×2))", "what_changes": "the element", "about": "These values are gathered from the members' own records, and the series may have further members that aren't given here. A pair of members is compared in the methods that have both. The methods disagree on it if two put it in opposite orders, each by more than any stated margin, and it's otherwise too close to tell if one is within that margin. Signs are counted likewise. A percentage is null where the mean size is within the margin. Agreement between methods doesn't show that they're right.", "quantities": [{"quantity": "shift of the named atom's line from the free molecule's, in eV", "methods_and_checks": ["Plane-wave PAW DFT in VASP 6.6.1, as the difference of total energies with and without a core hole, corrected on a surface for the hole's periodic images. Each functional takes the same structure, which r²SCAN+rVV10 in our DFT code relaxed, mostly from a learned potential's proposal. Each element's binding energies are tied to one measured line, so the functionals' agreement on their size shows little, and it's their changes between members that test them. The runs have a frozen core, and on our test molecules r²SCAN's 2p shifts of Al, Si, P and S were on average 6 to 7% larger than all-electron PySCF's, by up to 0.6 eV, and some metals' were off by as large a share or more. A small shift whose initial- and final-state parts nearly cancel can be off by a larger one. A member with unlike atoms of an element gives the sort that its note names. Unless the quantity names an element, that atom can be of another element from one member to the next, as the one that binds comes first. Outside metals each face has its own zero, its vacuum level, so a change of binding energy between faces includes that of their potentials, and spectra wouldn't show it as it stands. Members can differ in their site and coverage, and their own records have the known errors."], "members": [{"member": "NH3", "note": "1s of N in NH3, bonded to 3 H, and to Si of the surface; counted from free NH3's N bonded to 3 H", "r²SCAN": 1.23, "HSE06": 1.2, "PBEsol": 1.0}, {"member": "PH3", "note": "2p3/2 of P in PH3, bonded to 3 H, and to Si of the surface; counted from free PH3's P bonded to 3 H; its sort is unchecked against measurements", "r²SCAN": -0.23, "HSE06": -0.2, "PBEsol": -0.47}, {"member": "AsH3", "note": "3d5/2 of As in AsH3, bonded to 3 H, and to Si of the surface; counted from free AsH3's As bonded to 3 H; its sort is unchecked against measurements", "r²SCAN": -0.46, "HSE06": -0.44, "PBEsol": -0.66}], "agreement": {"margin": 0.1, "all methods": {"on_each_member's_sign": {"agree": 3, "disagree": 0}, "on_each_pair's_order": {"agree": 3, "disagree": 0}}, "HSE06 against r²SCAN": {"on_each_member's_sign": {"agree": 3, "disagree": 0}, "on_each_pair's_order": {"agree": 3, "disagree": 0}, "mean_difference": 0.00667, "mean_absolute_difference_as_percent_of_the_mean_size": 4.2, "mean_absolute_difference_in_changes_between_members_as_percent_of_their_mean_size": 3.6}, "PBEsol against r²SCAN": {"on_each_member's_sign": {"agree": 3, "disagree": 0}, "on_each_pair's_order": {"agree": 3, "disagree": 0}, "mean_difference": -0.223, "mean_absolute_difference_as_percent_of_the_mean_size": 34.9, "mean_absolute_difference_in_changes_between_members_as_percent_of_their_mean_size": 2.4}}}, {"quantity": "shift from the substrate's own line, of a surface atom that the species has changed, in eV", "methods_and_checks": ["Plane-wave PAW DFT in VASP 6.6.1, as the difference of total energies with and without a core hole, corrected on a surface for the hole's periodic images. Each functional takes the same structure, which r²SCAN+rVV10 in our DFT code relaxed, mostly from a learned potential's proposal. Each element's binding energies are tied to one measured line, so the functionals' agreement on their size shows little, and it's their changes between members that test them. The runs have a frozen core, and on our test molecules r²SCAN's 2p shifts of Al, Si, P and S were on average 6 to 7% larger than all-electron PySCF's, by up to 0.6 eV, and some metals' were off by as large a share or more. A small shift whose initial- and final-state parts nearly cancel can be off by a larger one. A member with unlike atoms of an element gives the sort that its note names. Unless the quantity names an element, that atom can be of another element from one member to the next, as the one that binds comes first. Outside metals each face has its own zero, its vacuum level, so a change of binding energy between faces includes that of their potentials, and spectra wouldn't show it as it stands. Members can differ in their site and coverage, and their own records have the known errors."], "members": [{"member": "NH3", "note": "2p3/2 of surface Si bonded to 2 Si and Ge, and to N of the species", "r²SCAN": 0.69, "HSE06": 0.72, "PBEsol": 0.64}, {"member": "PH3", "note": "2p3/2 of surface Si bonded to Si and 2 Ge, and to P of the species; its sort is unchecked against measurements", "r²SCAN": 0.43, "HSE06": 0.46, "PBEsol": 0.42}, {"member": "AsH3", "note": "2p3/2 of surface Si bonded to Si and 2 Ge, and to As of the species; its sort is unchecked against measurements", "r²SCAN": 0.49, "HSE06": 0.53, "PBEsol": 0.47}], "agreement": {"margin": 0.1, "all methods": {"on_each_member's_sign": {"agree": 3, "disagree": 0}, "on_each_pair's_order": {"agree": 2, "disagree": 0, "too_close_to_tell": 1}}, "HSE06 against r²SCAN": {"on_each_member's_sign": {"agree": 3, "disagree": 0}, "on_each_pair's_order": {"agree": 2, "disagree": 0, "too_close_to_tell": 1}, "mean_difference": 0.0333, "mean_absolute_difference_as_percent_of_the_mean_size": 6.2, "mean_absolute_difference_in_changes_between_members_as_percent_of_their_mean_size": 3.8}, "PBEsol against r²SCAN": {"on_each_member's_sign": {"agree": 3, "disagree": 0}, "on_each_pair's_order": {"agree": 2, "disagree": 0, "too_close_to_tell": 1}, "mean_difference": -0.0267, "mean_absolute_difference_as_percent_of_the_mean_size": 5.0, "mean_absolute_difference_in_changes_between_members_as_percent_of_their_mean_size": 15.4}}}]}